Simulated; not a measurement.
{"formula": "KPbVO4", "space_group": "Pnma", "property": "effective masses", "method": {"name": "r²SCAN without spin–orbit coupling or phonons, as the bare bands' conductivity masses, averaged over each edge's carriers at 300 K", "program": "The DFT code and BoltzTraP2 26.3.1"}, "notes": ["A carrier's mass is the harmonic mean over directions.", "The distance to the next band is the least at one k-point, among the states within 0.1 eV of the edge.", "Spin–orbit coupling on its heavy atoms can change the masses markedly.", "Values are capped at 50 mₑ. A heavier mass is only rough, and the interpolation's noise can make it far too light.", "Coordinates of k are in the reciprocal axes of the conventional cell.", "The remaining notes are on the crystal's structure and ground state.", "In a chromate or an alkali metal's vanadate, the gap in r²SCAN can be too wide, as four were by 15 to 23% in our tests.", "With spin–orbit coupling a gap in r²SCAN is usually too narrow, so it needn't be nearer the real one than the gap without."], "caution": "Some of these results are doubtful; see the notes after them.", "values": {"electron_mass_mₑ": 4.7, "electron_masses_by_direction_mₑ": {"along c": 2.9, "along b": 5.7, "along a": 8.3}, "electron_density_of_states_mass_mₑ": 8.4, "effective_density_of_conduction_states_at_300_K_per_cm3": 6.1e+20, "conduction_bottom_at": "Γ", "distance_to_the_next_conduction_band_eV": 0.0, "hole_mass_mₑ": 1.8, "hole_masses_by_direction_mₑ": {"along b": 0.91, "along a": 1.9, "along c": "over 50"}, "hole_density_of_states_mass_mₑ": 4.9, "effective_density_of_valence_states_at_300_K_per_cm3": 2.7e+20, "valence_top_at": "zone-boundary point k = (0, 0.5, 0.5)", "distance_to_the_next_valence_band_eV": 0.0}, "structure": {"cell": {"a": 7.733, "b": 5.769, "c": 10.105}, "sites": [["K", "4c", 0.1839, 0.25, 0.0951], ["Pb", "4c", 0.0114, 0.25, 0.7178], ["V", "4c", 0.2502, 0.25, 0.4222], ["O", "4c", 0.0386, 0.25, 0.3859], ["O", "4c", 0.2764, 0.25, 0.5936], ["O", "8d", 0.1538, 0.5066, 0.8581]], "relaxed_in": "r²SCAN", "starting_structure": "a calculated one from the Materials Project"}, "ground_state": {"method": "r²SCAN", "program": "dft", "energy_above_hull_meV_per_atom": 0, "magnetic_order": "none"}, "notes_on_the_results": {"notes": ["Holes, whose edge lies at the zone-boundary point k = (0, 0.5, 0.5): 0.91 mₑ along b, 1.86 along a and 100 along c, with a harmonic mean of 1.82. Their density-of-states mass, with all bands and valleys, is 4.87 mₑ. Two bands meet at the edge, to within 5 meV.", "With spin–orbit coupling the conduction bottom is at a point near k = (0, 0.42, 0.5), so the electrons' masses may differ from these."], "on_the_method": {"known_error": "We have no test on bands as narrow as its electrons', whose masses depend strongly on the functional, and whose real carriers often hop as small polarons."}}, "run_times": {"this_property": ["r²SCAN single point with band energies, 6 runs (28 atoms, 24 k-points): from 11 s (bands at 30 k-points) to 39 s (bands at 320 k-points) on 16 vCPUs (AMD EPYC), summing to 2.8 min.", "r²SCAN single point with band energies (28 atoms, 24 k-points, bands at 2 k-points): 18 s on 4 vCPUs (AMD EPYC).", "BoltzTraP2, band interpolation and Boltzmann transport (28 atoms, 12 bands, 448 irreducible k-points): 16 s on 4 vCPUs (AMD EPYC).", "Together these used 47 vCPU-minutes."]}}